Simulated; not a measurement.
{"formula": "Co3Ni2", "space_group": "R-3m", "property": "magnetic moments under pressure", "method": {"name": "r²SCAN, from cells of slightly less and more volume with the shape and atoms relaxed, at 0 K", "program": "dft", "known_error": "In our tests of r²SCAN on three strongly magnetic metals, the net moment's fall with pressure was within 12% of the measured one in two of them, but three times too small in YFe₂, and in 29 crystals whose d ln m/d ln V was 1 or more, another meta-GGA found no magnetic order in half, and typically differed by a factor of two in the rest."}, "notes": ["The remaining notes are on the crystal's structure and ground state.", "r²SCAN puts the magnetic metals Cr, Fe and Co too low in energy beside many of their compounds, so one that has been made can seem unstable, most of all where that element is among its competing phases.", "r²SCAN can give a metal moments that are too large, or that the real one lacks, and can choose the wrong order."], "structure": {"cell": {"a": 2.465, "c": 30.355}, "sites": [["Co", "3a", 0, 0, 0], ["Co", "6c", 0, 0, 0.4], ["Ni", "6c", 0, 0, 0.2001]], "relaxed_in": "r²SCAN", "starting_structure": "a calculated one from the Alexandria database"}, "values": {"log_moment_slope_with_log_volume": 0.43, "hydrostatic_bulk_modulus_GPa": 220}, "ground_state": {"method": "r²SCAN", "program": "dft", "energy_above_hull_meV_per_atom": 31, "magnetic_order": "ferromagnetic"}, "notes_on_the_results": {"notes": ["With 2% less and more volume (steps of 0.02 in ln V), and the shape and atoms relaxed, in the same magnetic order, the pressure changes by +4.62 and −4.19 GPa, which is a bulk modulus of 220 GPa. Each 1% of volume changes a by 0.33% and c by 0.34%.", "The integral of the spin density's size, which is 1.61 μB per atom, changes by −0.87% when squeezed and by +0.84% when stretched, so d ln m/d ln V is 0.43. The net moment changes by −0.047 and +0.046 μB per formula unit.", "The remaining notes are on the crystal's structure and ground state.", "Another structure of this formula, one built by analogy with a form of Fe₃Ni₂, in space group P4/mmm, lies 11 meV per atom below the crystal."]}, "run_times": {"this_property": ["r²SCAN relaxation in a fixed cell, 5 runs (5 atoms, 1,600 k-points, spin-polarised): from 10 s (1 step) to 19 s (2 steps) on 16 vCPUs (AMD EPYC), summing to 77 s."]}}